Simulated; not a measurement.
{"material": "amorphous SiO₂/largely crystalline HfO₂ with an oxide layer of 50% Cs and 50% Nb", "family": "dipole layers between amorphous silica and largely crystalline hafnia", "design": {"dopant": "Cs", "codopant": "Nb", "share": 50}, "added_cations_1e14_per_cm2": {"Cs": 3.63, "Nb": 3.63}, "method": "Learned potentials made this structure. NEP89 quenched the two films, and PET-MAD relaxed them, and then, with every mass set to 25 u, melted the middle of the stack at 5000 K, held it at 3200 K for 4.5 ps, cooled it to 1400 K in 9 ps and then to 100 K, and relaxed it. r²SCAN at 500 eV (PAW, Γ point, dipole correction) then relaxed it for up to 12 steps, towards 0.12 eV/Å. Atoms tagged 0 stayed where the potentials put them, and those tagged 2 moved as one body. The undoped stacks' and crystalline oxides' values were calculated beforehand in the DFT code, with the same PAW files. A threshold shift is the vacuum step of a blank, which is the same stack with a layer of HfO₂, less this stack's.", "check_against_measurements": "This method missed its check: for six elements, differences between mean shifts were 0.32 V off, where 0.25 was allowed and predicting no change gives 0.44. That supports a large change's direction, and not its size. The other quantities are unchecked. No measured shift was compared for Cs. No measured shift was compared for Nb.", "limits": "There is no silicon channel, gate metal or fixed charge, and the layer was put at the interface by hand. The potentials have no explicit long-range electrostatics. PET-MAD's energies favour large dipoles more than r²SCAN's do, so it probably exaggerates differences between layers. The slab's free faces can set its gap. The melt's height is fixed by an assumed volume for each oxide, which the added thickness mostly repeats.", "note": "This is one small glass. Its step scatters from glass to glass by 0.6 to 1.2 V, depending on the layer, so only the mean of many is a prediction. A state's shares are as the DFT code divides it among the atoms, and another division would give other shares.", "zero_of_the_shifts": "The blank only adds HfO₂ to HfO₂, which should shift nothing, yet its vacuum step lies 0.26 ± 0.05 V from that of the stack with no layer, for an unknown cause. So the zero of these shifts is unsure by about that much, and those from the blank were mostly more negative than the measured ones.", "threshold_shift_of_all_cells_V": {"mean": -1.12, "standard_error": 0.103, "cells": 126, "mean_from_the_stack_with_no_layer": -0.86}, "r2SCAN": {"vacuum_step_hafnia_less_silica_eV": -1.83, "slab_gap_eV": 2.323, "highest_filled_state_shares": {"Si": 0.05, "O": 0.95, "Hf": 0.0, "Cs": 0.0, "Nb": 0.0}, "lowest_empty_state_shares": {"Si": 0.0, "O": 0.33, "Hf": 0.03, "Cs": 0.0, "Nb": 0.63}, "threshold_shift_V": 0.589, "largest_force_left_eV_per_angstrom": 0.119, "dopants": {"Cs": {"effective_coordination_number": 5.59, "oxygen_bond_angstrom": 3.1, "share_of_its_oxygens_on_Si": 0.62, "share_of_its_oxygens_on_Hf": 0.29}, "Nb": {"effective_coordination_number": 4.67, "oxygen_bond_angstrom": 1.924, "share_of_its_oxygens_on_Si": 0.18, "share_of_its_oxygens_on_Hf": 0.71}}, "Si_O_Si_bridges": 46, "oxygens_on_one_Si": 5, "O_O_bonds": 0}, "structure_from_the_learned_potentials": {"cell_angstrom": [10.5, 10.5, 30.0], "elements": "Si Si O O O O Si Si O Si Si Si O O Si O O O O O Si Si Si O Si Si O O Si Si O Si O O O O O Si Si O O O O O O O O O O O Si O Si O O O Si O O O Si O O O O O O O O Si Si O O O O O Hf Hf Hf O O O Hf O O O O O Hf O Hf O Hf O O O O Hf O O Hf O Hf Hf Hf O O Hf Hf O Hf O O O O O Hf O O O O O Hf Hf Hf O Hf O Hf O O O O O O Hf O O O O O Hf O Hf O Cs O O O Cs Nb O O O O Nb Nb O O Cs Nb O Cs O", "tags": "11101110100010000010101010011111000100001110011001001010010111100110010111211111121212222121212112221222111211222212111221212112221111222222112111111111111111111111", "positions_angstrom": [[1.19, 2.522, 13.856], [8.21, 0.971, 9.102], [2.068, 5.701, 9.416], [2.651, 1.291, 7.14], [2.731, 9.354, 15.65], [8.287, 9.974, 11.936], [4.628, 7.824, 12.012], [8.625, 1.405, 6.031], [8.348, 7.37, 12.446], [2.862, 2.906, 7.071], [1.826, 6.92, 8.424], [10.411, 3.842, 5.981], [4.876, 6.214, 12.226], [6.499, 3.457, 7.304], [7.624, 4.631, 7.348], [4.256, 3.054, 6.15], [7.015, 5.874, 6.525], [8.949, 10.359, 5.608], [6.043, 8.612, 12.257], [7.37, 8.236, 5.483], [9.805, 10.13, 11.244], [3.783, 0.12, 7.178], [2.276, 4.043, 9.874], [3.461, 9.398, 6.147], [7.536, 8.523, 11.677], [7.291, 8.768, 8.689], [8.755, 1.414, 7.674], [0.081, 6.065, 12.058], [10.36, 4.51, 11.644], [7.633, 3.956, 10.216], [4.74, 0.9, 14.542], [4.819, 4.633, 11.695], [2.096, 7.242, 5.278], [6.136, 8.044, 7.799], [7.091, 1.838, 5.545], [0.358, 3.65, 12.961], [9.135, 4.276, 6.894], [0.604, 6.722, 5.765], [6.324, 7.329, 6.335], [3.176, 3.6, 8.53], [2.286, 1.672, 12.91], [10.433, 8.663, 11.519], [7.746, 2.325, 9.91], [7.843, 4.937, 8.912], [9.776, 2.42, 5.399], [7.492, 8.08, 10.122], [1.705, 8.358, 9.219], [1.421, 3.504, 6.564], [3.222, 7.095, 7.601], [8.742, 4.246, 11.394], [3.409, 7.758, 6.122], [8.639, 8.682, 7.73], [10.006, 7.489, 12.62], [4.869, 7.239, 5.614], [3.995, 8.178, 10.582], [10.0, 7.893, 5.5], [8.78, 8.806, 6.081], [2.472, 10.258, 10.953], [7.026, 10.352, 8.937], [6.167, 4.295, 10.849], [1.837, 1.191, 11.39], [4.864, 3.551, 12.952], [0.634, 4.064, 10.342], [5.224, 0.85, 6.954], [3.758, 9.966, 8.639], [0.243, 0.828, 11.774], [3.398, 4.409, 11.049], [0.204, 5.249, 5.144], [0.657, 6.54, 7.382], [2.961, 9.207, 9.823], [5.748, 2.313, 6.432], [9.443, 0.132, 9.754], [1.012, 5.968, 21.141], [3.65, 5.947, 20.842], [7.926, 2.481, 24.85], [6.212, 2.474, 21.127], [7.426, 6.015, 19.467], [4.741, 4.205, 20.795], [4.654, 7.83, 20.737], [0.921, 1.196, 19.091], [6.274, 5.985, 17.512], [2.676, 5.986, 24.844], [10.207, 7.748, 20.627], [10.368, 2.484, 24.793], [8.569, 0.675, 19.133], [7.928, 5.98, 24.845], [2.669, 9.485, 24.848], [10.321, 7.736, 22.836], [9.072, 7.733, 24.423], [8.529, 7.778, 19.114], [6.485, 9.481, 23.323], [3.569, 2.464, 21.058], [9.073, 0.73, 24.425], [8.92, 9.468, 21.007], [7.599, 4.227, 23.033], [0.77, 7.29, 18.988], [0.853, 9.491, 21.14], [3.82, 0.732, 24.423], [5.072, 0.731, 22.838], [7.601, 0.728, 23.037], [10.02, 4.292, 20.69], [5.072, 7.73, 22.836], [3.82, 7.734, 24.42], [3.822, 4.233, 24.424], [10.151, 0.643, 20.69], [6.2, 9.466, 21.229], [6.019, 0.553, 19.27], [1.236, 5.986, 23.317], [4.868, 7.467, 17.451], [3.505, 3.968, 19.024], [6.486, 5.98, 23.322], [7.6, 7.732, 23.035], [5.072, 4.231, 22.84], [10.323, 0.732, 22.837], [8.959, 6.012, 20.88], [10.368, 5.985, 24.79], [4.957, 4.277, 17.436], [6.362, 2.35, 17.558], [1.005, 2.492, 21.215], [2.35, 7.736, 23.029], [2.351, 0.735, 23.031], [3.655, 9.508, 20.944], [6.485, 2.478, 23.323], [7.474, 2.472, 19.499], [1.233, 9.485, 23.318], [9.011, 2.48, 20.872], [4.658, 0.646, 20.829], [10.364, 9.485, 24.792], [1.236, 2.484, 23.32], [2.674, 2.485, 24.849], [6.21, 6.016, 21.101], [3.924, 2.407, 16.69], [8.525, 4.255, 19.115], [6.011, 7.969, 19.142], [5.11, 9.481, 24.79], [9.073, 4.229, 24.42], [5.116, 2.481, 24.797], [5.118, 5.985, 24.796], [7.921, 9.481, 24.856], [2.35, 4.234, 23.033], [3.51, 7.636, 18.968], [2.217, 6.024, 19.337], [10.322, 4.23, 22.834], [7.496, 9.472, 19.661], [1.024, 4.148, 19.233], [7.778, 6.04, 14.971], [2.438, 3.376, 14.643], [6.028, 4.215, 19.25], [0.234, 1.736, 14.8], [0.043, 9.877, 16.525], [4.215, 2.77, 14.565], [3.748, 8.532, 13.195], [5.098, 9.867, 16.902], [3.57, 1.122, 18.97], [10.327, 7.746, 14.132], [4.925, 1.071, 17.626], [4.253, 9.428, 14.844], [5.348, 3.996, 15.428], [3.667, 5.82, 17.218], [2.202, 6.291, 14.535], [2.108, 2.518, 19.636], [5.133, 7.855, 15.454], [8.096, 1.99, 13.641], [2.195, 2.287, 10.321]]}, "structure_after_r2SCAN": {"cell_angstrom": [10.5, 10.5, 30.0], "elements": "Si Si O O O O Si Si O Si Si Si O O Si O O O O O Si Si Si O Si Si O O Si Si O Si O O O O O Si Si O O O O O O O O O O O Si O Si O O O Si O O O Si O O O O O O O O Si Si O O O O O Hf Hf Hf O O O Hf O O O O O Hf O Hf O Hf O O O O Hf O O Hf O Hf Hf Hf O O Hf Hf O Hf O O O O O Hf O O O O O Hf Hf Hf O Hf O Hf O O O O O O Hf O O O O O Hf O Hf O Cs O O O Cs Nb O O O O Nb Nb O O Cs Nb O Cs O", "tags": "11101110100010000010101010011111000100001110011001001010010111100110010111211111121212222121212112221222111211222212111221212112221111222222112111111111111111111111", "positions_angstrom": [[1.192, 2.551, 13.848], [8.203, 0.977, 9.097], [2.071, 5.705, 9.414], [2.651, 1.291, 7.14], [2.735, 9.382, 15.66], [8.29, 9.975, 11.942], [4.626, 7.834, 12.018], [8.625, 1.405, 6.031], [8.35, 7.378, 12.44], [2.862, 2.906, 7.071], [1.826, 6.92, 8.424], [10.411, 3.842, 5.981], [4.878, 6.224, 12.226], [6.499, 3.457, 7.304], [7.624, 4.631, 7.348], [4.256, 3.054, 6.15], [7.015, 5.874, 6.525], [8.949, 10.359, 5.608], [6.047, 8.613, 12.268], [7.37, 8.236, 5.483], [9.804, 10.133, 11.237], [3.783, 0.12, 7.178], [2.279, 4.049, 9.87], [3.461, 9.398, 6.147], [7.536, 8.529, 11.673], [7.291, 8.768, 8.689], [8.755, 1.414, 7.674], [0.076, 6.07, 12.038], [10.361, 4.516, 11.618], [7.629, 3.959, 10.209], [4.757, 0.912, 14.579], [4.819, 4.647, 11.692], [2.096, 7.242, 5.278], [6.136, 8.044, 7.799], [7.091, 1.838, 5.545], [0.367, 3.661, 12.936], [9.135, 4.276, 6.894], [0.604, 6.722, 5.765], [6.324, 7.329, 6.335], [3.176, 3.6, 8.53], [2.28, 1.668, 12.926], [10.429, 8.666, 11.5], [7.726, 2.33, 9.906], [7.843, 4.937, 8.912], [9.776, 2.42, 5.399], [7.49, 8.082, 10.124], [1.705, 8.355, 9.224], [1.421, 3.504, 6.564], [3.222, 7.095, 7.601], [8.744, 4.241, 11.387], [3.409, 7.758, 6.122], [8.639, 8.682, 7.73], [10.006, 7.495, 12.597], [4.869, 7.239, 5.614], [4.0, 8.19, 10.587], [10.0, 7.893, 5.5], [8.78, 8.806, 6.081], [2.472, 10.268, 10.944], [7.026, 10.352, 8.937], [6.172, 4.298, 10.862], [1.834, 1.19, 11.398], [4.846, 3.58, 12.964], [0.627, 4.073, 10.311], [5.224, 0.85, 6.954], [3.758, 9.966, 8.639], [0.242, 0.823, 11.785], [3.402, 4.422, 11.045], [0.204, 5.249, 5.144], [0.657, 6.54, 7.382], [2.961, 9.208, 9.818], [5.748, 2.313, 6.432], [9.438, 0.152, 9.76], [1.006, 5.974, 21.138], [3.65, 5.948, 20.841], [7.913, 2.488, 24.845], [6.199, 2.473, 21.118], [7.431, 6.018, 19.469], [4.736, 4.208, 20.795], [4.654, 7.843, 20.727], [0.931, 1.196, 19.085], [6.277, 5.989, 17.501], [2.664, 5.993, 24.839], [10.199, 7.751, 20.609], [10.355, 2.491, 24.788], [8.567, 0.686, 19.135], [7.915, 5.987, 24.84], [2.657, 9.492, 24.842], [10.309, 7.744, 22.831], [9.06, 7.74, 24.418], [8.534, 7.782, 19.118], [6.473, 9.488, 23.318], [3.542, 2.466, 21.077], [9.061, 0.737, 24.42], [8.91, 9.476, 20.998], [7.586, 4.235, 23.028], [0.772, 7.282, 18.981], [0.842, 9.501, 21.132], [3.807, 0.739, 24.418], [5.059, 0.738, 22.833], [7.588, 0.736, 23.032], [10.029, 4.294, 20.679], [5.06, 7.737, 22.831], [3.807, 7.741, 24.415], [3.81, 4.24, 24.419], [10.149, 0.647, 20.672], [6.2, 9.477, 21.218], [6.012, 0.551, 19.243], [1.224, 5.993, 23.312], [4.874, 7.47, 17.447], [3.518, 3.956, 19.027], [6.473, 5.987, 23.317], [7.587, 7.739, 23.03], [5.059, 4.238, 22.835], [10.311, 0.739, 22.832], [8.956, 6.017, 20.878], [10.356, 5.992, 24.785], [4.963, 4.283, 17.44], [6.373, 2.368, 17.555], [0.996, 2.501, 21.211], [2.337, 7.743, 23.024], [2.338, 0.742, 23.026], [3.658, 9.52, 20.955], [6.472, 2.485, 23.318], [7.479, 2.484, 19.497], [1.221, 9.493, 23.312], [9.005, 2.487, 20.873], [4.658, 0.653, 20.816], [10.351, 9.493, 24.787], [1.224, 2.491, 23.314], [2.662, 2.492, 24.844], [6.21, 6.022, 21.1], [3.918, 2.422, 16.695], [8.537, 4.257, 19.128], [6.016, 7.97, 19.136], [5.098, 9.488, 24.785], [9.06, 4.236, 24.415], [5.104, 2.488, 24.792], [5.106, 5.992, 24.791], [7.909, 9.488, 24.85], [2.338, 4.241, 23.028], [3.513, 7.649, 18.973], [2.23, 6.031, 19.331], [10.31, 4.237, 22.829], [7.494, 9.48, 19.648], [1.034, 4.147, 19.226], [7.681, 5.953, 14.839], [2.43, 3.387, 14.654], [6.041, 4.231, 19.258], [0.228, 1.786, 14.8], [0.002, 9.887, 16.404], [4.209, 2.774, 14.564], [3.742, 8.521, 13.206], [5.139, 9.856, 16.893], [3.591, 1.148, 18.964], [10.334, 7.76, 14.107], [4.942, 1.074, 17.596], [4.25, 9.431, 14.845], [5.33, 4.009, 15.435], [3.658, 5.824, 17.236], [2.173, 6.282, 14.532], [2.118, 2.515, 19.634], [5.115, 7.843, 15.452], [8.098, 1.975, 13.6], [2.19, 2.308, 10.354]]}, "run_times": ["melt and quench of 2 cells with the learned potential PET-MAD, 64 runs (164 atoms): 2,175 to 7,073 s each on 4 vCPUs (AMD EPYC, Intel Xeon).", "r²SCAN relaxation, 127 runs (164 atoms): 113 to 1,420 s each on 16 vCPUs (AMD EPYC, Intel Xeon).", "HSE06 single point, 4 runs (164 atoms): 481 to 994 s each on 16 vCPUs (AMD EPYC, Intel Xeon)."]}